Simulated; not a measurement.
{"film": "amorphous In–Ga–Zn oxide (In:Ga:Zn = 4:1:1)", "defect": "an oxygen vacancy", "method": "Plane-wave PAW DFT in VASP 6.6.1, with the potentials In_d, Ga_d_GW, Zn, O and H, at 450 eV, in a periodic amorphous cell of about 72 metal atoms, made self-consistent at the one k-point (¼, ¼, ¼). Each run begins with a rough one in PBEsol, which in a charged cell gives a BRMIX warning, as it starts from neutral atoms. Every run is a single point at a structure that r²SCAN relaxed in our DFT code, in a cell that a learned potential had quenched. A defect's structure is a minimum from a search about one site. It needn't be the lowest there, nor its charge the stable one. The cell has one defect for about 100 O, and a uniform background cancels any charge. Its O are matched to the perfect film's by the least movement, which also names any vacant site, and a distance from the defect is from the nearest of that site and its H. The O K edge is the absorption of X-rays by one O's 1s electron, in the dipole approximation, as the mean of three polarisations. The cell is made self-consistent, without spin, with a whole 1s electron or half of one taken from that O and from the cell, in the meta-GGA r²SCAN or LAK. With that density held, the empty levels are found at four special k-points. A line's energy is its level, plus the cost in total energy of the whole hole in the same functional, plus one constant for each method, which puts crystalline ZnO's highest peak at 537.6 eV, the median of seven published spectra, which span 1.1 eV. Lines are Gaussians, 1 eV wide at half height, and there are no vibrations or excitations of a second electron. Everything is for 528 to 548 eV. The edge is where the cross-section first reaches 0.25 Mb, the mean energy is weighted by it, and a peak is a maximum that stands out by 3% of the highest. An initial-state shift is the depth of r²SCAN's 1s level with no hole, less the mean in the perfect cell. For that, the levels of the half of the atoms that lie furthest from the defect are aligned with the perfect cell's. The O is the hydroxyl's, or at a vacancy the one within 4 Å whose level the vacancy changes most, up or down. It's compared with the O at the same site of the perfect film. A film's spectrum would be the mean over all its O. In, Ga and Zn count as bonded to O within 2.65, 2.35 and 2.5 Å, and to H within 2.45, 2.2 and 2.25, and H to O within 1.3.", "film's_making": "The film is modelled by 7 cubic, periodic and stoichiometric cells of 174 atoms, with no surface and no hydrogen of their own. A learned potential cooled each from a melt, at 10 K/ps from 1,900 to 700 K, at no pressure. 1 more of this film's cells was dropped for beginning to crystallise. r²SCAN relaxed the cells to zero pressure, though a cube keeps a shear stress of about 1 GPa, and aged them: it put a vacancy (neutral, and +2) or a proton at each O, or a hydride beside each metal atom, relaxed, undid that and relaxed again, and kept any form that was over 0.04 eV lower with no O–O or metal–metal bond. A wider search can still find lower ones. A sputtered or ALD film isn't made so, and its structure may differ.", "known_errors": "At three sites in r²SCAN with a whole hole, a 3×3×3 mesh in place of the four k-points changed the cross-section by 1% on average, and moved the edge and peaks by at most 0.1 eV, though a faint peak can come or go. No larger cell was tried, and no second code has repeated a spectrum.", "lab_check": "Six measured peaks of crystalline β-Ga₂O₃, In₂O₃ and Mg(OH)₂ were compared with our nearest ones. On the scale that we had fixed beforehand, from the highest peaks of ZnO and MgO, r²SCAN's with a whole hole were 1.0 eV off on average, or 30% of the peaks' spacing, which misses our bar of 15%. That matched different peaks of MgO, so after seeing the spectra we set the scale here on ZnO alone. On it the miss is 0.5 eV (15%) with a whole hole in either functional, which is no fresh test. Half a hole does as well on the oxides, but gives no separate first peak in the hydroxide. The heights weren't checked, and we found no measured spectrum of a film like these or of a defect.", "series": "O K edges: oxygen vacancies in amorphous In–Ga–Zn oxide (In:Ga:Zn = 4:1:1)", "cell": {"name": "cell 7, site 106", "atoms_with_no_defect": "In48 Ga12 Zn12 O102", "side_Å": 13.24, "film's_density_g/cm³": 6.37}, "charge": "0", "metals_about_the_vacant_site_in_the_perfect_film": "In3", "atoms_within_4_Å_of_the_defect_or_described_below,_by_their_numbers_in_this_cell,_xyz_in_Å": "the vacant site: 0.00 0.00 0.00; In 16: -1.14 0.16 0.91; In 19: 1.05 1.62 1.19; O 72: -2.72 -0.30 -0.40; In 18: 0.04 -1.96 -1.98; O 113: -1.76 -1.56 1.89; O 156: 1.63 2.84 -0.34; O 93: 3.01 0.44 1.32; O 122: 0.48 -0.46 3.32; O 132: -0.49 2.43 -2.46; O 96: -1.39 -0.84 -3.11; O 135: -1.31 -3.21 -0.83; O 74: -2.70 1.15 2.10; O 98: 1.83 -1.23 -2.86; O 115: -0.52 3.27 1.83; In 27: -2.94 -2.36 0.38; O 79: 0.80 -3.49 1.62; In 43: -0.31 -2.41 3.11; Ga 51: 0.40 3.68 -1.41", "about_this_form": ["The film doesn't go back once this defect is undone, so its changes include a lasting rearrangement."], "O": "atom 74", "is": "the most changed O within 4 Å", "neighbours_(and_how_many_O_each_metal_has)": "Zn at 1.97 Å (5 O), Ga at 1.97 Å (4 O), In at 2.19 Å (3 O), In at 2.22 Å (6 O)", "from_the_defect_Å": 3.6, "in_the_perfect_film": "Zn at 2.02 Å (5 O), Zn at 2.03 Å (5 O), In at 2.11 Å (5 O), In at 2.26 Å (6 O)", "moved_from_there_Å": 0.86, "initial-state_shift_in_r²SCAN_eV": 0.0, "of_which_the_change_from_the_perfect_film_eV": 0.56, "absorption_in_the_perfect_film": {"cross-section_in_Mb_at_every_0.5_eV_from_528_eV": {"r²SCAN, whole hole": "0.00 0.00 0.00 0.00 0.02 0.05 0.11 0.20 0.35 0.54 0.76 0.96 1.02 0.88 0.70 0.58 0.54 0.66 0.78 0.76 0.71 0.67 0.65 0.69 0.75 0.74 0.69 0.63 0.52 0.42 0.38 0.37 0.35 0.31 0.28 0.28 0.31 0.31 0.29 0.30 0.30", "r²SCAN, half a hole": "0.00 0.00 0.01 0.02 0.05 0.09 0.14 0.23 0.37 0.56 0.74 0.92 1.04 0.94 0.74 0.63 0.67 0.82 0.88 0.85 0.80 0.75 0.80 0.91 0.93 0.88 0.87 0.83 0.71 0.59 0.53 0.48 0.41 0.36 0.34 0.37 0.37 0.35 0.35 0.35 0.35", "LAK, whole hole": "0.00 0.00 0.00 0.01 0.02 0.06 0.12 0.22 0.36 0.56 0.80 0.98 0.97 0.79 0.64 0.55 0.54 0.65 0.74 0.73 0.70 0.66 0.63 0.68 0.72 0.70 0.66 0.60 0.50 0.41 0.36 0.36 0.34 0.30 0.28 0.28 0.30 0.30 0.29 0.30 0.30"}, "peaks_in_eV_(and_Mb)": {"r²SCAN, whole hole": "533.9 (1.03), 537.1 (0.79), 540.2 (0.75)", "r²SCAN, half a hole": "534.1 (1.04), 537.0 (0.88), 539.8 (0.93), 545.7 (0.38)", "LAK, whole hole": "533.7 (1.00), 537.1 (0.74), 540.1 (0.72)"}, "edge_eV": {"r²SCAN, whole hole": 531.68, "r²SCAN, half a hole": 531.57, "LAK, whole hole": 531.63}, "mean_energy_eV": {"r²SCAN, whole hole": 538.43, "r²SCAN, half a hole": 538.69, "LAK, whole hole": 538.4}}, "absorption_with_the_defect": {"cross-section_in_Mb_at_every_0.5_eV_from_528_eV": {"r²SCAN, whole hole": "0.00 0.00 0.00 0.00 0.00 0.02 0.06 0.13 0.21 0.37 0.65 0.88 0.96 0.99 0.88 0.67 0.63 0.70 0.76 0.85 0.93 0.90 0.76 0.62 0.53 0.48 0.43 0.44 0.46 0.46 0.47 0.43 0.39 0.37 0.35 0.33 0.31 0.28 0.28 0.30 0.34", "r²SCAN, half a hole": "0.00 0.00 0.00 0.01 0.02 0.06 0.12 0.16 0.25 0.43 0.64 0.81 0.98 1.01 0.86 0.71 0.67 0.74 0.88 1.03 1.15 1.13 0.98 0.83 0.71 0.60 0.55 0.57 0.58 0.60 0.56 0.50 0.48 0.45 0.43 0.39 0.34 0.33 0.34 0.37 0.41", "LAK, whole hole": "0.00 0.00 0.00 0.00 0.01 0.03 0.08 0.14 0.21 0.37 0.64 0.85 0.95 0.98 0.84 0.63 0.61 0.67 0.73 0.82 0.88 0.85 0.73 0.60 0.52 0.46 0.42 0.44 0.45 0.45 0.45 0.41 0.38 0.38 0.35 0.33 0.30 0.28 0.28 0.30 0.34"}, "peaks_in_eV_(and_Mb)": {"r²SCAN, whole hole": "534.4 (1.00), 538.1 (0.94), 542.9 (0.47)", "r²SCAN, half a hole": "534.3 (1.03), 538.2 (1.16), 542.5 (0.60)", "LAK, whole hole": "534.4 (0.98), 538.1 (0.88), 541.9 (0.45)"}, "edge_eV": {"r²SCAN, whole hole": 532.18, "r²SCAN, half a hole": 532.01, "LAK, whole hole": 532.18}, "mean_energy_eV": {"r²SCAN, whole hole": 538.57, "r²SCAN, half a hole": 538.79, "LAK, whole hole": 538.57}}, "change_from_the_perfect_film_eV": {"edge": {"r²SCAN, whole hole": 0.5, "r²SCAN, half a hole": 0.43, "LAK, whole hole": 0.54}, "mean energy": {"r²SCAN, whole hole": 0.13, "r²SCAN, half a hole": 0.1, "LAK, whole hole": 0.17}}, "run_times": ["r²SCAN ground state, with core levels and field gradients, in VASP, 2 runs (173 to 174 atoms): 529 to 815 s each on 16 vCPUs (AMD EPYC, Intel Xeon).", "r²SCAN single point with a core hole, and its absorption at that density, in VASP, 2 runs (173 to 174 atoms): 1,669 to 3,154 s each on 16 vCPUs (AMD EPYC, Intel Xeon).", "r²SCAN single point with half a core hole, and its absorption at that density, in VASP, 2 runs (173 to 174 atoms): 2,446 to 3,170 s each on 16 vCPUs (AMD EPYC).", "LAK single point with a core hole, and its absorption at that density, in VASP, 2 runs (173 to 174 atoms): 2,603 to 3,201 s each on 16 vCPUs (AMD EPYC, Intel Xeon).", "LAK ground state, with core levels and field gradients, in VASP, 2 runs (173 to 174 atoms): 621 to 1,015 s each on 16 vCPUs (AMD EPYC, Intel Xeon)."]}